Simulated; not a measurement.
{"film": "amorphous In–Ga–Zn oxide (In:Ga:Zn = 4:2:3)", "defect": "one added H", "method": "Plane-wave PAW DFT in VASP 6.6.1, with the potentials In_d, Ga_d_GW, Zn, O and H, at 450 eV, in a periodic amorphous cell of about 72 metal atoms, made self-consistent at the one k-point (¼, ¼, ¼). Each run begins with a rough one in PBEsol, which in a charged cell gives a BRMIX warning, as it starts from neutral atoms. Every run is a single point at a structure that r²SCAN relaxed in our DFT code, in a cell that a learned potential had quenched. A defect's structure is a minimum from a search about one site. It needn't be the lowest there, nor its charge the stable one. The cell has one defect for about 100 O, and a uniform background cancels any charge. Its O are matched to the perfect film's by the least movement, which also names any vacant site, and a distance from the defect is from the nearest of that site and its H. r²SCAN and LAK are meta-GGAs, and HSE06 is a screened hybrid. A shift is a core electron's binding energy, as XPS sees it, less its element's mean in the perfect cell. An initial-state shift has no hole, and is that of the depth of r²SCAN's 1s level, for the metals too. A shift with the hole comes from the cost in total energy of taking an electron from one atom's O 1s, In 3d, Ga 2p or Zn 2p shell and out of the cell, while the valence electrons relax, without spin, and the atoms and the other core electrons are held. That cost less the 1s level's depth is set against its mean over eight O, or two atoms of that metal, drawn at random from the perfect cell, and the difference is added to the initial-state shift. A defect's cell is aligned with the perfect one on the levels of the half of the atoms that lie furthest from the defect. The atoms described are any hydroxyl's O, the nearest metal to any H on metal and, where electrons are trapped, the nearby metal or pair of metals whose spheres gain most s electrons in r²SCAN. Beside an H, those must also match the metals that hold the electrons in our DFT code. If that leaves no O or no metal, the most changed one is added, which is that within 4 Å whose 1s level the defect moves most, up or down. In, Ga and Zn count as bonded to O within 2.65, 2.35 and 2.5 Å, and to H within 2.45, 2.2 and 2.25, and H to O within 1.3.", "film's_making": "The film is modelled by 6 cubic, periodic and stoichiometric cells of 168 atoms, with no surface and no hydrogen of their own. A learned potential cooled each from a melt, at 10 K/ps from 1,900 to 700 K, at no pressure. 2 more of this film's cells were dropped for beginning to crystallise. r²SCAN relaxed the cells to zero pressure, though a cube keeps a shear stress of about 1 GPa, and aged them: it put a vacancy (neutral, and +2) or a proton at each O, or a hydride beside each metal atom, relaxed, undid that and relaxed again, and kept any form that was over 0.04 eV lower with no O–O or metal–metal bond. A wider search can still find lower ones. A sputtered or ALD film isn't made so, and its structure may differ.", "known_errors": "An initial-state shift can have the wrong sign beside a defect: in our first 450 or so defects, r²SCAN's hole added 0.4 to 1.0 eV at a hydroxyl, and took 0.3 to 1.0 eV from a metal with trapped electrons, 0.2 ± 0.1 from a hydride's metal and 0.1 ± 0.2 from an O beside a vacancy. Beside a charged defect that was alone, with no free carriers, the shifts would be roughly 0.2 eV higher for each positive charge and lower for each negative one, which can be 100% of them, and that isn't added. The few drawn atoms leave the zero of the shifts with a hole unsure by about 0.04 eV, or 8% of a shift of 0.5 eV. In five defects' cells, a cutoff of 600 eV or four k-points moved r²SCAN's shifts by at most 0.01 eV, or 2% of their mean size. Between gases, such shifts were within about 5% of those of PySCF with all electrons, though each metal had only two or three gases. No larger cell was tried, and no second code has repeated a film.", "lab_check": "Against hydroxyls' measured O 1s shifts in eight crystalline hydroxides and oxyhydroxides, r²SCAN's were 14% (0.16 eV) off on average, mostly too small, which passes our bar of 25%. LAK's and HSE06's were 12% off. In amorphous InGaZnO₄, ZnGa₂O₄ and ZnAl₂O₄, seven separations of O 1s from a metal's line, less the same in that metal's own oxide, were 92% (0.23 eV) off in r²SCAN, which misses that bar, though the sources themselves scatter by 0.1 to 0.3 eV. The shifts of metal–metal bonds in GaSe and InSe had the right sign and were 33% too small, but are too few for a test. No shift at a vacancy or a hydride was checked.", "series": "XPS shifts: added H atoms in amorphous In–Ga–Zn oxide (In:Ga:Zn = 4:2:3)", "cell": {"name": "cell 3, site 76", "atoms_with_no_defect": "In32 Ga16 Zn24 O96", "side_Å": 13.0, "film's_density_g/cm³": 6.04}, "charge": "−1", "hydrogen_is": "a hydroxyl", "atoms_within_4_Å_of_the_defect_or_described_below,_by_their_numbers_in_this_cell,_xyz_in_Å": "H 168: 0.00 0.00 0.00; O 88: 0.83 0.42 -0.36; O 157: -1.29 -1.01 0.64; Zn 51: 0.83 2.32 -0.05; Zn 61: 0.28 0.09 -2.47; In 0: 2.26 -0.91 0.98; O 79: -1.14 2.66 -0.25; O 72: -1.60 0.37 -2.41; In 16: -1.44 -0.15 2.53; In 26: -0.43 -2.88 0.87; Ga 39: -2.24 1.64 -1.30; O 94: 0.01 1.33 2.80; O 156: 1.69 -1.26 -2.44; Zn 54: -3.01 -1.14 -0.38; O 107: -0.13 -3.01 -1.29; O 76: 0.39 -1.16 3.36; O 80: -3.58 0.70 -0.39; O 143: 3.79 -0.56 -0.41; O 153: 1.64 3.31 -1.48; O 116: -2.86 1.35 2.44", "about_this_form": ["A wider search in r²SCAN has since found a lower form at this site and charge.", "In r²SCAN this form's highest filled level lies over the conduction edge or within 0.3 eV of it, so in a larger cell the band may take its electrons.", "Its H is bonded as at charge +1, and metals nearby trap the two further electrons. Except in Ga-rich films with no In, such forms nearly always lie over their site's form at +1 in HSE06, even with the Fermi level at the conduction edge."], "atoms": [{"line": "O 1s of atom 88", "is": "a hydroxyl's O", "neighbours_(and_how_many_O_each_metal_has)": "Zn at 1.93 Å (4 O), Zn at 2.20 Å (4 O), In at 2.37 Å (3 O); H at 0.994 Å", "from_the_defect_Å": 0.99, "in_the_perfect_film": "Zn at 1.87 Å (4 O), Zn at 1.99 Å (4 O), In at 2.03 Å (4 O)", "moved_from_there_Å": 0.37, "initial-state_shift_in_r²SCAN_eV": 0.75, "of_which_the_change_from_the_perfect_film_eV": 1.25, "shift_with_the_hole_eV": {"r²SCAN": 1.04, "LAK": 1.12, "HSE06": 1.01}}, {"line": "In 3d of atom 0", "is": "a metal with a share of the trapped electrons", "neighbours": "O at 2.09, 2.27 and 2.37 Å; nearest metal Zn at 2.74 Å", "from_the_defect_Å": 2.63, "in_the_perfect_film": "O at 2.03, 2.05, 2.12 and 2.12 Å; nearest metal Zn at 3.13 Å", "moved_from_there_Å": 0.75, "s_electrons_gained_in_r²SCAN": 0.25, "initial-state_shift_in_r²SCAN_eV": 0.29, "of_which_the_change_from_the_perfect_film_eV": 0.2, "shift_with_the_hole_eV": {"r²SCAN": -0.41, "LAK": -0.41, "HSE06": -0.44}}], "other_atoms_within_4_Å": {"columns": "the atom (and its neighbours), its distance from the defect in Å, its initial-state shift in r²SCAN, and the change in that from the perfect film, in eV", "rows": ["O 157 (In2Zn) 1.76 0.11 0.38", "Zn 51 (4 O) 2.47 0.16 0.40", "Zn 61 (4 O) 2.49 0.10 0.49", "O 79 (Ga2Zn) 2.91 0.51 0.07", "O 72 (GaZn2) 2.92 -0.19 0.19", "In 16 (5 O, was 4 O) 2.92 -0.52 -0.55", "In 26 (5 O, was 6 O) 3.04 0.01 0.51", "Ga 39 (4 O) 3.07 0.05 0.11", "O 94 (In2Ga) 3.10 -0.64 -0.96", "O 156 (Ga2Zn) 3.22 -0.13 0.26", "Zn 54 (4 O) 3.24 -0.23 0.24", "O 107 (InGa2) 3.28 -0.33 0.09", "O 76 (In3Zn, was In2Zn) 3.58 -0.53 -0.66", "O 80 (In2GaZn) 3.67 0.07 0.03", "O 143 (In3Ga) 3.85 -0.15 0.03", "O 153 (GaZn2) 3.98 0.03 0.16", "O 116 (In3) 4.00 -0.42 -0.35"]}, "initial-state_shifts_in_r²SCAN_of_the_cell's_95_O_other_than_a_hydroxyl's": {"mean_change_from_the_perfect_film_of_the_11_within_4_Å_eV": -0.07, "greatest_eV": {"here": 1.06, "at_the_same_sites_in_the_perfect_film": 1.06}, "number_over_+0.8_eV": {"here": 1, "at_the_same_sites_in_the_perfect_film": 2}}, "rough_addition_to_the_shifts_beside_the_defect_if_it_were_alone,_with_no_background_or_free_carriers,_as_a_point_charge_in_the_film's_calculated_static_permittivity_eV": -0.2, "mean_seconds_for_one_hole_on_16_vCPUs,_with_the_last_two_starting_from_r²SCAN's_orbitals": {"the start in PBEsol": 275, "r²SCAN": 506, "LAK": 739, "HSE06": 3144}, "run_times": ["r²SCAN ground state, with core levels and field gradients, in VASP, 2 runs (168 to 169 atoms): 706 to 786 s each on 16 vCPUs (AMD EPYC).", "single points with a core hole in r²SCAN, then LAK, then HSE06, in VASP, 2 runs (169 atoms): 4,633 to 4,699 s each on 16 vCPUs (AMD EPYC).", "LAK ground state, with core levels and field gradients, in VASP (169 atoms): 818 s on 16 vCPUs (AMD EPYC).", "HSE06 ground state, with core levels and field gradients, in VASP (169 atoms): 4,684 s on 16 vCPUs (AMD EPYC)."]}